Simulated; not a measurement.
{"formula": "Ti6FeSb2", "space_group": "P-62m", "property": "electric field gradients and quadrupole couplings", "method": {"name": "r²SCAN", "program": "dft", "known_error": "In our tests on 74 crystals, none a known magnet or with a U, 83 quadrupole couplings lay typically 10% from the measured ones, but small ones can be far off, and in four salts with nearly degenerate d orbitals Fe's Mössbauer splittings were mostly 1.6 to 3 times too large."}, "notes": ["The gradients are for atoms at rest. Vzz is the tensor's principal value of largest size. A coupling is the size of eQVzz/h, for the isotope's tabulated quadrupole moment Q (Stone, IAEA, INDC(NDS)-0833, 2021). A site's number counts its element's sites in the structure's order.", "Spin–orbit coupling is left out, which can move the gradients at and beside Sb. In our tests it moved some heavy elements' by next to nothing, and Bi's in Bi₂Se₃ by over half.", "The gradients are those of the magnetic state, whose order, uneven filling of the orbitals or slight distortion can give a site a gradient or an asymmetry that the structure's symmetry forbids. Where it makes a site's atoms differ, the largest is given. An NQR line leaves out the hyperfine field of that order, which would split it.", "The remaining notes are on the crystal's structure and ground state.", "r²SCAN puts the magnetic metals Cr, Fe and Co too low in energy beside many of their compounds, so one that has been made can seem unstable, most of all where that element is among its competing phases.", "r²SCAN can give a metal moments that are too large, or that the real one lacks, and can choose the wrong order."], "caution": "Some of these results are doubtful; see the notes after them.", "structure": {"cell": {"a": 7.314, "c": 3.382}, "sites": [["Ti", "3f", 0.3888, 0, 0], ["Ti", "3g", 0.7598, 0, 0.5], ["Fe", "1a", 0, 0, 0], ["Sb", "2d", "1/3", "2/3", 0.5]], "relaxed_in": "r²SCAN", "starting_structure": "a calculated one from the Alexandria database"}, "values": {"sites": {"Ti1": {"Vzz_1e21_V_per_m2": 3.11, "asymmetry": 0.57, "isotope": "49Ti", "quadrupole_coupling_size_MHz": 18.6, "highest_NQR_line_MHz": 3.85}, "Ti2": {"Vzz_1e21_V_per_m2": -1.78, "asymmetry": 0.43, "isotope": "49Ti", "quadrupole_coupling_size_MHz": 10.6, "highest_NQR_line_MHz": 2.23}, "Fe": {"Vzz_1e21_V_per_m2": 7.91, "asymmetry": 0.0}, "Sb": {"Vzz_1e21_V_per_m2": 6.34, "asymmetry": 0.0, "Vzz_axis": "along c", "isotope": "121Sb", "quadrupole_coupling_size_MHz": 83.2, "highest_NQR_line_MHz": 25.0}}}, "ground_state": {"method": "r²SCAN", "program": "dft", "energy_above_hull_meV_per_atom": 42, "magnetic_order": "ferromagnetic"}, "notes_on_the_results": {"notes": ["By Löwdin's projections, Sb's p orbital along the axis of Vzz holds 1.23 electrons, and the two across it 1.33 each on average. These counts move charge from anions to cations, so they compare only between sites with like neighbours, and to about 0.03 electron. In our tests an imbalance of under 0.2 electron followed the gradient poorly.", "At Ti1, Ti2 and Fe, a coarser mesh of k-points may change the gradient by up to a quarter, or by 0.04 × 10²¹ V/m² where it is small."]}, "run_times": {"this_property": ["r²SCAN single point with electric field gradients, 2 runs (9 atoms, spin-polarised): 72 s (1,539 k-points) and 87 s (2,904 k-points) on 16 vCPUs (AMD EPYC).", "r²SCAN single point (9 atoms, 720 k-points, spin-polarised): 3.0 min on 4 vCPUs (AMD EPYC).", "Together these used 54 vCPU-minutes."]}}